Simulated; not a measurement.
{"what": "Modifying a surface, as before an etch: OH replaced by Cl, on amorphous HfO₂ with 6.7 OH per nm²", "coverage": "6 exchanges in the cell, which is 5.0 per nm²", "series": "The coverage changes, through 1, 2, 4, 6 and 8 in the cell.", "method": "Plane-wave PAW DFT in our DFT code, with a smooth cutoff centred on 570 eV, a Γ-centred 2×2 mesh, a dipole correction, and Gaussian smearing of 0.02 eV, extrapolated to zero. Slabs and gases were relaxed in r²SCAN+rVV10. RPBE, rev-vdW-DF2 and HSE06 are single points on the r²SCAN+rVV10 structures and lattice, and of those only rev-vdW-DF2 has dispersion. The cell keeps the untreated lattice, so a modified layer can be strained. Energies have no zero-point, thermal or spin–orbit terms, and none is a barrier. Each slab's energy had a search for lower electronic states, spin-polarised ones included (a lighter one in HSE06). Each gas is the lowest of a few shapes, in each functional's own lowest spin, which needn't be the measured ground state.", "starting_surface": "Hf₂₈H₁₄O₆₃, over 119.5 Å². The slab was cut from a glass that the learned potential PET-MAD-S 1.6 quenched from the melt, and that r²SCAN+rVV10 relaxed to zero stress. Its lower part is held, and carries three split water molecules. That potential placed the water, and annealed the slab, and r²SCAN+rVV10 then chose among several forms. This is one patch of 1.2 nm² of one glass, whose sites differ from each other and from other patches'.", "search": "Basin hopping with short anneals, on the learned potentials PET-MAD-XS and PET-MAD-S (1.6), which have no spin, tried 7,172 structures, with the added atoms on the surface, in its bonds and beneath it. From the lowest, 200 more were tried on another learned potential. The lowest structures with other added elements were also tried here, first on a learned potential. The surface's own atoms could move, but none was added or lost beyond the exchange, which fixes only the net composition. A structure didn't count if a molecule had come off (but for a hydride that hydrogen bonds hold), if two like added atoms had bonded, if one lay among the held atoms, or if it stood over 6 Å above the starting top. DFT calculated 19 of them and relaxed 17, with PET-MAD-S choosing the optimiser's steps. The lowest in this cell needn't be the real surface's form, nor one that it can reach.", "known_errors": "This surface's values haven't been checked against measurements. On elemental metals, r²SCAN+rVV10 overbound 14 measured adatoms by a mean 12% of their bonds (0.41 eV), and RPBE erred by 5%. Against nine measured enthalpies of reactions among main-group gases, the bare electronic energies were off by a mean 2% (0.16 eV) in r²SCAN+rVV10, 8% in RPBE, 5% in rev-vdW-DF2 and 2% in HSE06. Against four of tungsten's fluorides, which also lack spin–orbit coupling, r²SCAN+rVV10 overbound by a mean 7% (0.9 eV). Removal energies haven't been checked against measurements, and aren't etch rates. They can jump by several eV between coverages, with how well the hole heals. Of about 1,600 whose remaining atoms another calculation also reached, a fifth were over 10% lower with the rest in its lowest known form. RPBE's removal energies can be far below the others'. In one test each on Si, TiN and HfO₂, relaxing the slabs in RPBE at its own volume raised them by 1, 5 and 19% (up to 0.65 eV), which closed under a fifth of that difference. A second search, twice as hard and from another seed, ended over 0.05 eV a cell above or below the first in 3 of 78 plain overlayers, and in 33 of 76 rebuilt layers. Those 33 differed by a median 3% of the mean reaction energy (0.04 eV), and four by over 10%. On the same structures and one k-point, VASP differed from our DFT code by a mean 0.7% in both 173 reaction energies (0.01 eV) and 100 removal energies (0.03 eV). Lower structures can still have been missed. A rebuilt layer's shift of levels depends on the structure that its search ended in, which all the methods share. In 76 such layers a second search moved it by a mean 22% (0.24 eV) in r²SCAN+rVV10, and by up to 2 eV, with a change of sign. It moved 78 plain overlayers' shifts by a mean 4%, and seven of those by 0.05 to 0.5 eV.", "lowest_structure_in_r²SCAN+rVV10": "Back bonds broken in the cell, besides those of the atoms that were exchanged: 1. Added atoms that lie beneath a neighbour: 0. New bonds among the surface's own atoms: 1 Hf–O.", "reaction_energies_eV (negative is downhill)": [{"reaction": "OH(surface) + HCl(g) → Cl(surface) + H₂O(g)", "mean_from_the_starting_surface": {"r²SCAN+rVV10": -0.25, "RPBE": -0.23, "rev-vdW-DF2": -0.23, "HSE06": -0.25}, "methods_on_its_sign": "they agree", "mean_from_4_to_6_in_the_cell": {"r²SCAN+rVV10": 0.07, "RPBE": 0.03, "rev-vdW-DF2": 0.05, "HSE06": 0.03}}, {"reaction": "OH(surface) + 1/2 Cl₂(g) → Cl(surface) + 1/2 O₂(g) + 1/2 H₂(g)", "mean_from_the_starting_surface": {"r²SCAN+rVV10": 1.27, "RPBE": 1.23, "rev-vdW-DF2": 1.33, "HSE06": 1.39}, "methods_on_its_sign": "they agree"}], "taking_off_an_atom": {"about": "The energy to take one atom of the surface into the gas, alone or with ligands from within 5 Å. PET-MAD-S ranked up to 12 unlike atoms that have enough within that reach, mostly with only their own and the nearest others, and DFT relaxed what the easiest of those left behind. That had no further search, so each value is an upper bound on its reaction's energy in this cell. A lone atom was taken from a modified site. Bonds and moves are net changes, since a like atom can drop into the hole. Only these products were tried.", "from_this_surface": [{"leaves_as": "HfCl₄(g)", "its_unpaired_electrons_in_r²SCAN+rVV10": 0, "energy_eV": {"r²SCAN+rVV10": 7.39, "RPBE": 3.2, "rev-vdW-DF2": 6.38, "HSE06": 5.55}, "methods_on_the_sign": "they agree", "bonds_cut": {"Hf–O": 6, "Hf–Cl": 7}, "its_ligands": "It had 1 of its 4 ligands, and took 3 from other atoms.", "atoms_tried": 3, "largest_move_of_the_rest_Å": 2.05}]}, "the_modified_layer": {"about": "All in r²SCAN+rVV10, as means over each group. For the surface's own atoms, two numbers are the values before and after the modification. Bonds are judged by distance. A back bond joins two of the starting surface's atoms, other than H and terminal groups, and counts as broken once it's 25% longer or another atom has gone into it. ICOHP (more negative for a stronger covalent bond, and not a bond energy) and the bond order ICOBI come from our DFT code's own, still provisional projection, and compare only between bonds of the same elements. Bader's charges are left out where their basins are in doubt. Löwdin's depend on the projection, and show only trends.", "added_atoms": [{"atoms": "3 Cl, bonded to 2 Hf", "height_over_those_Å": 1.57, "Bader_charge_e": -0.68, "Löwdin_charge_e": -0.3, "Cl–Hf": {"length_Å": 2.608, "range_Å": [2.47, 2.71], "ICOHP_eV": -3.29, "ICOBI": 0.49}}, {"atoms": "2 Cl, bonded to 1 Hf", "height_over_those_Å": 2.06, "Bader_charge_e": -0.7, "Löwdin_charge_e": -0.41, "Cl–Hf": {"length_Å": 2.458, "range_Å": [2.37, 2.55], "ICOHP_eV": -4.73, "ICOBI": 0.77}}, {"atoms": "1 Cl, bonded to 3 Hf", "height_over_those_Å": 1.42, "Bader_charge_e": -0.69, "Löwdin_charge_e": -0.27, "Cl–Hf": {"length_Å": 2.743, "range_Å": [2.57, 2.84], "ICOHP_eV": -2.39, "ICOBI": 0.34}}], "lowest_and_highest_added_atom_over_the_starting_top_Å": [-1.94, 0.48], "mean_distance_to_the_nearest_like_added_atom_Å": {"Cl": 3.24}, "the_surface's_atoms": [{"atoms": "3 Hf, bonded to 1 Cl of the added atoms", "rise_Å": -0.05, "Bader_charge_e": [2.72, 2.67], "change_of_Löwdin_charge_e": -0.08, "back_bonds_an_atom": {"before": 6.7, "kept": 5.7, "lost_in_the_exchange": 1.0}, "kept_back_bonds": {"to": "O", "length_Å": [2.146, 2.155], "ICOHP_eV": [-4.46, -4.51], "ICOBI": [0.55, 0.558]}}, {"atoms": "1 Hf, bonded to 2 Cl of the added atoms", "rise_Å": 0.16, "Bader_charge_e": [2.67, 2.66], "change_of_Löwdin_charge_e": -0.14, "back_bonds_an_atom": {"before": 6.0, "kept": 5.0, "lost_in_the_exchange": 1.0}, "kept_back_bonds": {"to": "O", "length_Å": [2.103, 2.195], "ICOHP_eV": [-4.83, -4.18], "ICOBI": [0.605, 0.518]}}, {"atoms": "2 Hf, bonded to 3 Cl of the added atoms", "rise_Å": 0.1, "Bader_charge_e": [2.74, 2.64], "change_of_Löwdin_charge_e": -0.15, "back_bonds_an_atom": {"before": 6.0, "kept": 3.5, "broken": 0.5, "lost_in_the_exchange": 2.0}, "kept_back_bonds": {"to": "O", "length_Å": [2.071, 2.031], "ICOHP_eV": [-5.31, -5.72], "ICOBI": [0.647, 0.728]}}], "broken_back_bonds_in_the_cell": 1}, "levels_eV": {"about": "The edges are the highest filled and lowest empty levels on the mesh, from the vacuum over the top face. The whole slab's are often states of its untreated back. They are a thin slab's, which may be surface states, and aren't the bulk's ionisation energy or electron affinity.", "edges": {"r²SCAN+rVV10": {"before": {"whole_slab": [-5.67, -1.39]}, "after": {"whole_slab": [-7.72, -3.43]}}, "HSE06": {"before": {"whole_slab": [-6.37, -1.06]}, "after": {"whole_slab": [-8.32, -3.02]}}}, "rise_of_the_vacuum_level_over_the_held_atoms'_potential": {"r²SCAN+rVV10": 2.0, "RPBE": 1.96, "rev-vdW-DF2": 1.92, "HSE06": 2.01}}, "other_structures": {"others_that_r²SCAN+rVV10_relaxed_to_within_0.01_to_0.2_eV_a_cell": 7, "some_with_other_sites_or_bonds (which needn't be the next lowest)": [{"r²SCAN+rVV10_energy_above_this_one_eV_a_cell": 0.03, "added_atoms": "2 Cl bonded to 1 Hf; 2 Cl bonded to 2 Hf; 2 Cl bonded to 3 Hf. Broken bonds of the surface's own: 1. New ones: 1."}, {"r²SCAN+rVV10_energy_above_this_one_eV_a_cell": 0.37, "added_atoms": "3 Cl bonded to 2 Hf; 2 Cl bonded to 1 Hf; 1 Cl bonded to 3 Hf. Broken bonds of the surface's own: 0."}]}, "structure": {"about": "Relaxed in r²SCAN+rVV10, in Cartesian Å, and without its 66 deepest atoms.", "cell": [[11.045, 0.0, 0.0], [-0.301, 10.819, 0.0], [0.0, 0.0, 32.0]], "added": ["Cl 4.82 5.23 15.48", "Cl 2.82 7.09 13.71", "Cl 2.79 3.04 13.48", "Cl 2.87 10.61 13.12", "Cl 6.02 10.55 13.07", "Cl 8.73 2.04 13.06"], "others": ["Hf 4.61 5.17 13.12", "H 6.58 3.30 13.05", "O 5.61 3.36 12.97", "H 0.86 8.87 12.88", "O 6.11 6.23 12.57", "Hf 4.75 1.65 11.96", "O 0.85 8.60 11.95", "O 0.87 4.99 11.80", "O 9.49 6.78 11.65", "O 3.44 5.36 11.45", "Hf 2.00 6.72 11.41", "Hf 7.94 0.38 11.30", "O 9.56 10.48 11.27", "Hf 7.47 6.55 11.22", "Hf 1.87 3.26 11.10", "O 1.56 1.21 11.02", "O 6.43 1.89 10.94", "O 7.90 8.59 10.88", "O 8.30 4.71 10.77", "Hf 10.03 8.55 10.70", "O 3.81 2.83 10.68", "Hf 2.27 10.13 10.64", "Hf 10.29 5.12 10.62", "O 4.39 0.22 10.56", "O 2.94 8.13 10.27", "O -0.05 3.13 10.20", "O 8.83 1.75 10.08"]}, "run_times": ["r²SCAN+rVV10 relaxation of the starting surface in our DFT code, with other functionals' single points (105 atoms): 673 s on 16 vCPUs (AMD EPYC).", "r²SCAN+rVV10 relaxations of a gas in our DFT code, with other functionals' single points, 6 runs (2 to 5 atoms): 29 to 800 s each on 8 vCPUs (AMD EPYC).", "relaxations with the treatment undone, on the learned potential PET-MAD-S (1.6): 423 s on 16 vCPUs (AMD EPYC).", "HSE06 single points in our DFT code, from r²SCAN+rVV10's states, 2 runs (99 to 105 atoms): 58 to 89 s each on one H200.", "basin hopping on the learned potentials PET-MAD-XS and PET-MAD-S (1.6), 2 runs (99 atoms): 1,483 to 1,982 s each on 16 vCPUs (AMD EPYC).", "random changes to structures, with no calculation: 6 s on 4 vCPUs (AMD EPYC).", "relaxations with a learned potential, and not DFT, 2 runs (99 atoms): 2 to 10 s each on one shared H100.", "r²SCAN+rVV10 relaxations of a coverage's candidates in our DFT code, with other functionals' single points (99 atoms): 6,279 s on 16 vCPUs (AMD EPYC).", "r²SCAN+rVV10 relaxations of the surfaces that products leave behind, in our DFT code, with other functionals' single points (94 atoms): 908 s on 16 vCPUs (AMD EPYC)."]}